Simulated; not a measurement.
{"formula": "Hg2Ga2Br7", "space_group": "Cm", "property": "Bader charges", "method": {"name": "r²SCAN+rVV10, with Bader's analysis of the density", "program": "our DFT code", "known_error": "In our tests on over 100 crystals, our DFT code's and VASP's mean charges of an element differed by 0.01 e in the median, and by about 0.3 e at most, in perchlorates, where our DFT code's match a calculation with all the electrons."}, "notes": ["A Bader charge is not an oxidation state: in a salt it's usually smaller, and in an alloy it also counts how the atoms share the space.", "Our own script averages the atoms' charges, and gives any maximum of the density on a bond between two like atoms of a non-metal or metalloid to those atoms.", "Electrons between the atoms, as in an electride, count as an atom's unless the density has a maximum there.", "The values leave out spin–orbit coupling.", "The remaining notes are on the crystal's structure and ground state.", "Without a U, r²SCAN+rVV10 can turn an insulating oxide or halide with moments into a metal.", "r²SCAN+rVV10 can give a metal moments that are too large, or that the real one lacks, and can choose the wrong order."], "caution": "The crystal's structure or ground state is in some doubt; see the notes after the results.", "structure": {"cell": {"a": 9.511, "b": 10.942, "c": 6.759, "beta": 84.89}, "sites": [["Hg", "4b", 0, 0.1259, 0], ["Ga", "2a", 0.3818, 0, 0.3892], ["Ga", "2a", 0.7518, 0, 0.6061], ["Br", "2a", -0.0109, 0, 0.4926], ["Br", "2a", 0.3484, 0, 0.7278], ["Br", "2a", 0.6397, 0, 0.2938], ["Br", "4b", 0.194, 0.3218, 0.7818], ["Br", "4b", 0.3079, 0.1752, 0.2324]], "relaxed_in": "r²SCAN+rVV10", "starting_structure": "a calculated one from the Alexandria database"}, "values": {"mean_charges_e": {"Hg": 0.31, "Ga": 1.38, "Br": -0.48}, "mean_basin_volumes_Å3": {"Hg": 31.2, "Ga": 12.6, "Br": 36.9}}, "ground_state": {"method": "r²SCAN+rVV10", "program": "our DFT code", "energy_above_hull_meV_per_atom": 87, "magnetic_order": "ferromagnetic", "kind_of_order_is_decided_in_this_method": false}, "notes_on_the_results": {"notes": ["The remaining notes are on the crystal's structure and ground state.", "The crystal's relaxation moved far from the starting structure.", "The magnetic order is undecided, since the lowest states are too close to rank with confidence."]}, "run_times": {"this_property": ["Our DFT code, r²SCAN+rVV10 single point with Bader charges (11 atoms, 270 k-points, spin-polarised): 2.0 min on 16 vCPUs (Intel Xeon)."]}}